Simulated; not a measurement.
{"formula": "YRh2Sn", "space_group": "I4/mmm", "property": "Bader charges", "method": {"name": "r²SCAN, with Bader's analysis of the density", "program": "our DFT code", "known_error": "In our tests on over 100 crystals, our DFT code's and VASP's mean charges of an element differed by 0.01 e in the median, and by about 0.3 e at most, in perchlorates, where our DFT code's match a calculation with all the electrons."}, "notes": ["A Bader charge is not an oxidation state: in a salt it's usually smaller, and in an alloy it also counts how the atoms share the space.", "Our own script averages the atoms' charges, and gives any maximum of the density on a bond between two like atoms of a non-metal or metalloid to those atoms.", "Electrons between the atoms, as in an electride, count as an atom's unless the density has a maximum there.", "The values leave out spin–orbit coupling."], "values": {"mean_charges_e": {"Y": 1.64, "Rh": -0.94, "Sn": 0.24}, "mean_basin_volumes_Å3": {"Y": 13.2, "Rh": 20.0, "Sn": 18.8}}, "structure": {"cell": {"a": 4.498, "c": 7.117}, "sites": [["Y", "2a", 0, 0, 0], ["Rh", "4d", 0, 0.5, 0.25], ["Sn", "2b", 0, 0, 0.5]], "relaxed_in": "r²SCAN", "starting_structure": "a calculated one from the Open Quantum Materials Database"}, "ground_state": {"method": "r²SCAN", "program": "our DFT code", "energy_above_hull_meV_per_atom": 0, "magnetic_order": "none"}, "run_times": {"this_property": ["Our DFT code, r²SCAN single point with Bader charges (4 atoms, 15×15×15 k-mesh): 21 s on 4 vCPUs (AMD EPYC)."]}}